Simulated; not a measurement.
{"formula": "KCdF3", "space_group": "Pnma", "property": "large polarons", "method": {"name": "r²SCAN, by Fröhlich's model and Feynman's solution of it, from the band masses, the Born charges and the vibrations at Γ", "program": "dft", "known_error": "In our tests on six simple semiconductors and halides, the electrons' coupling lay within 20% of the value that follows from measurements in five (listed by Devreese, arXiv:cond-mat/0004497) and was half of it in CuCl (whose measured phonon we took from memory), and holes, edges of d or f bands and compounds of Pb, Bi or Po weren't tested."}, "notes": ["Masses are in electron masses, at the polar phonons' energy from each band edge, and α is the Fröhlich coupling. The model leaves out short-range forces, which can trap a carrier whatever its α.", "Here k is in the reciprocal vectors of the cell that is given.", "The remaining notes are on the crystal's structure and ground state.", "The gap of a halide in r²SCAN is typically 25 to 35% too narrow, by our tests."], "structure": {"cell": {"a": 6.178, "b": 8.632, "c": 6.064}, "sites": [["K", "4c", 0.0436, 0.25, 0.4894], ["Cd", "4a", 0, 0, 0], ["F", "4c", 0.4753, 0.25, 0.5798], ["F", "8d", 0.2088, 0.5422, 0.707]], "relaxed_in": "r²SCAN", "starting_structure": "a measured one from the Crystallography Open Database"}, "values": {"electron_frohlich_coupling": 4.57, "electron_polaron_binding_meV": 175, "electron_polaron_mass_m_e": 1.6, "hole_frohlich_coupling": null, "hole_polaron_binding_meV": null, "hole_polaron_mass_m_e": null, "mean_longitudinal_polar_phonon_meV": 36}, "ground_state": {"method": "r²SCAN", "program": "dft", "energy_above_hull_meV_per_atom": 0, "magnetic_order": "none"}, "notes_on_the_results": {"notes": ["ε∞ is 2.24 and ε₀ is 8.23, and 1/ε∞ − 1/ε₀, as a mean over directions, is 0.324. The longitudinal polar modes that screen most lie between 18 and 57 meV. One mean stands for them only roughly.", "Electrons, at Γ: the conductivity mass is 0.50, and α uses ⟨√m⟩² = 0.50. Summed over the polar modes, α is 4.57, and with a mean phonon of 36 meV the length √(ħ/2mω) is 14.6 Å. The polaron is bound by 175 meV, and its mass is 1.6.", "Holes, at Γ: the conductivity mass is 1.3, and α uses ⟨√m⟩² = 1.9, over 3 bands. Summed over the polar modes, α is 9.06, and with a mean phonon of 36 meV the length √(ħ/2mω) is 7.5 Å. The polaron is bound by 413 meV, and its mass is 280. With the band's anisotropy, the coupling is taken to add to the polaron's mass as α = 11.37 would in a round band. The bands' mixing, which is left out, would make the polaron heavier. By direction and band, the masses run from about 0.65 to 29 or more, so one mass stands for them only roughly. The polaron's binding and mass are unsure, since so strongly coupled a carrier may well trap itself and hop, which a large polaron's model doesn't describe. None of these numbers for the holes counts as a value, since in r²SCAN another valley at a point near k = (0.31, 0, 0.32), or a flat stretch of the band, lies within 0.05 eV of their edge, and the model leaves that out."]}, "run_times": {"this_property": ["r²SCAN DFPT Γ-point phonons, permittivity and Born charges with their ground state (20 atoms, 36 k-points, further k-points of its own for the field's response): 64 s on 16 vCPUs (AMD EPYC).", "r²SCAN single point with band energies (20 atoms, 36 k-points, bands at 56 k-points): 9 s on 16 vCPUs (AMD EPYC).", "r²SCAN single point with band energies, 2 runs (20 atoms, 36 k-points, bands at 14 k-points): 14 to 15 s each on 4 vCPUs (AMD EPYC).", "Together these used 21 vCPU-minutes."]}}